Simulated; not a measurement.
{"formula": "BeI2", "space_group": "Ibam", "property": "electronic permittivity and Born charges", "method": {"name": "HSE06 perturbation theory, with the ions held, on the structure from r²SCAN+rVV10", "program": "dft", "known_error": "In our tests of HSE06 on 19 crystals without moments, the electronic permittivity was typically 2% from the measured one, and at worst 35% too low."}, "notes": ["The indices and the reflectance, at normal incidence, hold well below the gap and above the vibrations, and the polarisability is by Clausius and Mossotti's relation. A single permittivity is a mean over directions, and the single index and the reflectance follow from the mean electronic permittivity. The principal indices are listed lowest first, and the birefringence is their spread.", "Tensors have x along a and y in the plane of a and b, and a Born tensor is that of the atom at its site's listed position, with a row for each direction of the field.", "The structure's stability wasn't tested in HSE06.", "The values leave out spin–orbit coupling.", "The remaining notes are on the crystal's structure and ground state.", "A real form can lie above another if it is made at high pressure or temperature. DFT can also misrank two forms, as r²SCAN puts rutile above anatase, and hcp Co above bcc.", "The gap of a halide in r²SCAN+rVV10 is typically 25 to 35% too narrow, by our tests.", "With spin–orbit coupling a gap in r²SCAN+rVV10 is usually too narrow, so it needn't be nearer the real one than the gap without."], "caution": "Some of these results are doubtful; see the notes after them.", "values": {"electronic_permittivity": 3.64, "refractive_index": 1.91, "principal_refractive_indices": [1.858, 1.876, 1.989], "birefringence": 0.13, "reflectance_below_the_gap": 0.098, "electronic_polarisability_Å3_per_formula_unit": 11.4, "electronic_permittivity_tensor": [[3.45, 0, 0], [0, 3.52, 0], [0, 0, 3.95]], "born_charges_e": [{"site": "Be", "mean": 1.64, "tensor": [[1.29, 0, 0], [0, 1.31, 0], [0, 0, 2.32]]}, {"site": "I", "mean": -0.82, "tensor": [[-0.65, -0.42, 0], [-0.45, -0.65, 0], [0, 0, -1.16]]}]}, "measured": ["Measured: refractive index 1.954 (orthorhombic, at 589 nm, middle principal value).", "Measured: refractive index 1.988 (orthorhombic, at 589 nm, greatest principal value)."], "structure": {"cell": {"a": 5.985, "b": 11.329, "c": 6.01}, "sites": [["Be", "4a", 0, 0, 0.25], ["I", "8j", 0.224, 0.1186, 0]], "relaxed_in": "r²SCAN+rVV10", "starting_structure": "a measured one from the Crystallography Open Database"}, "ground_state": {"method": "r²SCAN+rVV10", "program": "dft", "energy_above_hull_meV_per_atom": 13, "magnetic_order": "none"}, "notes_on_the_results": {"notes": ["Those differ slightly, which adds to the error of any difference between the runs, and can by itself fail a check.", "The field's first k-mesh was too coarse, so HSE06's response is from a finer one.", "The remaining notes are on the crystal's structure and ground state.", "The crystal lies 13 meV per atom above another structure of this formula, a measured one (COD 1526855) in space group I4_1/acd."]}, "run_times": {"this_property": ["HSE06 single point (6 atoms, 16 k-points): 4 s on 16 vCPUs (AMD EPYC).", "HSE06 DFPT permittivity and Born charges with their ground state (6 atoms, 16 k-points): 7.0 min on 16 vCPUs (AMD EPYC).", "HSE06 DFPT permittivity and Born charges with their ground state (6 atoms, 48 k-points, further k-points of its own for the field's response): 61 s on 16 vCPUs (Intel Xeon).", "Together these used 2.2 vCPU-hours."]}}